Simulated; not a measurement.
{"formula": "Li5TaO5", "space_group": "C2/m", "property": "point defect", "of": {"defect": "Li on Ta's site"}, "method": {"name": "r²SCAN supercell at one k-point, searched from several starting structures in PBEsol, corrected for its size, and set against HSE06's band edges", "program": "VASP 6.6.1, with our DFT code for the band edges and the permittivity, and pydefect 0.10.1 for the correction", "known_error": "This sort of defect wasn't checked systematically, but donors' levels deeper than 0.1 eV were 0.4 eV from measured ones on average, and anion vacancies' 0.6 eV, and localised holes were up to 0.8 eV too deep; formation energies were 0.5 eV off for Schottky and Frenkel pairs, nearly all in halides, and a like calculation of neutral oxygen vacancies was 0.8 eV off."}, "notes": ["Charges from +2 to −4 were calculated, in a supercell of 88 atoms whose images lie 9.7 Å apart. There, at one mean-value k-point, away from Γ, VASP relaxed 33 defect structures with PBEsol, and then, with r²SCAN, the best at each charge that the defect held. A relaxation stops, often at its first step in the second functional, once it is predicted to gain under 4 meV more in the first or 8 meV in the second, and that gain is counted. One that runs out of steps may have up to 50 meV left. The size correction (after Kumagai and Oba) uses a static permittivity of 12 to 33 by axis.", "The remaining notes are on the crystal's structure and ground state.", "In a wide-gap oxide of Ti, V, Nb, Ta, Mo or W, the gap in r²SCAN is typically 0 to 15% below the measured edge of absorption, by our tests."], "caution": "The crystal's structure or ground state is in some doubt; see the notes after the results.", "structure": {"cell": {"a": 9.709, "b": 3.993, "c": 5.794, "beta": 108.64}, "sites": [["Li", "2a", 0, 0, 0], ["Li", "4i", 0.2856, 0, 0.1535], ["Li", "4i", 0.3081, 0, 0.6393], ["Ta", "2c", 0, 0, 0.5], ["O", "2d", 0, 0.5, 0.5], ["O", "4i", 0.1459, 0, 0.3265], ["O", "4i", 0.1569, 0, 0.8177]], "relaxed_in": "r²SCAN", "starting_structure": "a calculated one from the Materials Project"}, "values": {"host_band_gap_eV": 5.37, "stable_charges": [-2, -3, -4], "further_charges_may_be_stable": true, "transition_levels": [{"charges": "-2/-3", "above_valence_band_eV": null, "below_conduction_band_eV": null}, {"charges": "-3/-4", "above_valence_band_eV": 3.46, "below_conduction_band_eV": 1.9, "kind": "hole localised at the defect"}], "formation_energy_with_fermi_level_at_valence_band_top_eV": {"-2": null, "-3": 10.42, "-4": 13.88}, "formation_energy_with_fermi_level_in_mid_gap_eV": null, "growth_for_these_energies": {"favours_the_defect": "most", "chemical_potentials_from_elements_at_0_K_eV": {"Li": -2.42, "Ta": -10.21}, "in_equilibrium_with": ["O₂ gas at 1000 K and 1 bar", "solid Li₂O from the Materials Project", "solid Li₈Ta₂O₉ (structure by analogy)"]}, "opposite_growth": {"chemical_potentials_from_elements_at_0_K_eV": {"Li": -0.38, "Ta": 0.0}, "in_equilibrium_with": ["elemental Ta", "solid Li₂O from the Materials Project", "solid Li₈Ta₂O₉ (structure by analogy)"], "adds_to_formation_energy_eV": 8.17}, "unpaired_electrons": {"-2": 2, "-3": 1, "-4": 0}}, "ground_state": {"method": "r²SCAN", "program": "our DFT code", "energy_above_hull_meV_per_atom": 4, "magnetic_order": "none"}, "notes_on_the_results": {"notes": ["Aligned by the mean electrostatic potential, HSE06's valence-band top lies 0.76 eV below r²SCAN's, and its conduction-band bottom 0.30 eV above r²SCAN's, whose gap is 4.31 eV with the supercell's settings. These values leave out spin–orbit coupling, which narrows the ground state's gap by 0.05 eV. Unless it is said below, a deep level stays put while those edges move, so its depth changes by that edge's shift.", "At the level (−3/−4) the hole is localised on a pair of O that were 3.03 Å apart. Its energy is taken from the orbital that it empties, in the distorted cell with that orbital filled, since r²SCAN would spread it out, and moves with the valence-band top from r²SCAN to HSE06.", "At a charge of −4, it has 6 O at 2.06 to 2.19 Å, where Ta had 6 O at 1.99 Å. At a charge of −2, with two unpaired electrons and 88% of the atoms' spin on four O, it has 6 O at 2.03 to 2.08 Å, where Ta had 6 O at 1.99 Å. At a charge of −1, with one unpaired electron and 67% of the atoms' spin on two O, it has 5 O at 1.91 to 2.29 Å, where Ta had 6 O at 1.99 Å (of which 1 O is now 2.34 Å away), and lies 0.3 Å off the site, and one O atom has moved 2.1 Å off its site, and two O have formed a bond of 1.38 Å. At a charge of 0, it has 5 O at 1.88 to 2.23 Å, where Ta had 6 O at 1.99 Å (of which 1 O is now 2.57 Å away), and lies 0.4 Å off the site, and one O atom has moved 2.2 Å off its site, and two O have formed a bond of 1.46 Å. At a charge of +1, with one unpaired electron and 89% of the atoms' spin on two O, it has 5 O at 1.90 to 2.12 Å, where Ta had 6 O at 1.99 Å (of which 1 O is now 2.46 Å away), and lies 0.3 Å off the site, and one O atom has moved 2.2 Å off its site, and two O have formed a bond of 1.46 Å. At a charge of −3 the defect has the localised hole. It is shared by two O, which close from 3.03 to 2.67 Å and hold 48% and 37% of its orbital.", "These energies put the crystal 4 meV per atom above its competing phases of other formulas, which is within the functional's error, so it is taken as level with them, which narrows the chemical potentials' range or fixes them.", "The following capture's numbers are only for information, and aren't settled, since the energy of one of its two charges isn't. At a charge of −1 the defect can capture an electron from the conduction-band bottom, which frees 3.35 eV. Its luminescence isn't settled, since with the atoms held the charge of −2 didn't stay on the defect, so these numbers are only for information. The atoms then rearrange, by 9.2 amu^½ Å in mass-weighted distance, and give 3.70 eV to phonons, which is more than that, so it gives off no light. Of that relaxation, 0.13 eV is the correction for the cell's size, mostly for the ions' polarisation beyond it. The motion and its forces are only those within the cell. An atom moves by 1.5 Å or more, so that distance is too long if a like site lies nearer. By the forces that set off that motion, the phonons' mean energy is 18 meV, and so the Huang–Rhys factor is 205. The two states' parabolas cross 0.01 eV up, which is the classical barrier to capture without light. Any error in HSE06's gap passes into these energies.", "At a charge of +1, but for the move of the valence-band top to HSE06's, holes are bound hardly more deeply than in the perfect crystal, if at all, and may lie on the host. So that charge isn't counted. At a charge of −2 the second hole comes out 1.42 eV less deep than the first, but from plain r²SCAN, which tends to spread such carriers. So that charge may well lie lower, and its energy and levels aren't settled. That charge may be the lowest in mid-gap, so the energy there isn't settled. By this method a hole also traps itself in the perfect crystal, by 0.81 eV, so no more than the rest of its depth binds it to the defect. Whether a charge more positive than −2 is stable isn't known, since that turns on an energy that this method can't give.", "These numbers aren't settled, and are only for information. With the Fermi level at the valence-band top, the formation energy came out at 3.14 eV at a charge of +1, 4.67 eV at 0, 6.36 eV at −1 and 8.38 eV at −2. Counted from the valence-band top, the runs put the level (+1/0) at 1.53 eV, the level (0/−1) at 1.69 eV, the level (−1/−2) at 2.02 eV and the level (−2/−3) at 2.04 eV. In mid-gap the formation energy came out at 2.37 eV.", "O₂ is taken as no richer than at 1000 K and 1 bar, and all else is at 0 K. With the Fermi level less than 1.90 eV below the conduction-band bottom its energy is below zero, so it would form until it had pushed the Fermi level back.", "The size correction reaches 3.0 eV, so the energy at a charge of −4 is less sure. Each charge's spin was chosen at a k-point that splits degenerate levels, and in PBEsol unless another came close there, so a higher one may be the true one. This Li has no valence electron left to give once the defect's charge is −4, so at 0 the further holes are on the host's atoms. Only the nearest neighbours are listed, so longer bonds may be left out. In such a compound of Ta, HSE06's gap may be too wide as well as too narrow, and the levels' depths err with it. The edges' error also passes into the formation energies of charged states, and of those with a shallow or localised carrier.", "The remaining notes are on the crystal's structure and ground state.", "Learned potentials relaxed some other structures of this formula and put them higher, and DFT didn't calculate them, so one may still be lower."]}, "run_times": {"this_property": ["Our DFT code, r²SCAN single point (11 atoms, 100 k-points): 6 s on 4 vCPUs (AMD EPYC).", "Our DFT code, HSE06 single point with band energies (11 atoms, 50 k-points, bands at 5 k-points): 25 s on 16 vCPUs (AMD EPYC).", "Our DFT code, r²SCAN single point with band energies (11 atoms, 240 k-points, bands at 4 k-points): 8 s on 4 vCPUs (AMD EPYC).", "Our DFT code, r²SCAN DFPT Γ-point phonons, permittivity and Born charges with their ground state (11 atoms, 100 k-points, further k-points of its own for the field's response): 19 s on 16 vCPUs (AMD EPYC).", "pydefect, finite-size charge corrections, 44 runs: 2 to 7 s each on 4 vCPUs, summing to 2.1 min.", "Its runs, timed or not, include those on the perfect crystal, and any on an element, but not those behind its hull of competing phases."]}}